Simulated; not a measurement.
{"formula": "Na2LaSbS4", "space_group": "Imma", "property": "Mössbauer parameters", "of": {"nucleus": "121Sb"}, "method": {"name": "r²SCAN", "program": "dft", "known_error": "In our tests its isomer shifts missed 16 measured ones by 0.5 mm/s on average, and its quadrupole couplings missed 83 measured ones of various elements, three of them Sb's, by 10% in the median."}, "notes": ["The parameters are for atoms at rest. Velocities are for the γ ray of 37.13 keV. The coupling is eQVzz, for the ground level's tabulated quadrupole moment Q of −543 mb (Stone, IAEA, INDC(NDS)-0833, 2021).", "The isomer shift is against InSb, from the density at the nucleus by a straight line that is fitted to the measured shifts of 16 sites. In our tests that line put InSb itself at +0.47 mm/s, and not at zero. How well it ranks similar crystals hasn't been tested.", "Spin–orbit coupling is left out, which can move the gradients at and beside Sb. In our tests it moved some heavy elements' by next to nothing, and Bi's in Bi₂Se₃ by over half.", "The remaining notes are on the crystal's structure and ground state.", "The gap in r²SCAN is typically 20 to 30% too narrow, by our tests."], "values": {"sites": {"Sb": {"isomer_shift_mm_per_s": -8.98, "quadrupole_coupling_mm_per_s": 0.59, "Vzz_1e21_V_per_m2": -1.34, "asymmetry": 0.0, "Vzz_axis": "at 50° to its shortest bond (to S)"}}}, "structure": {"cell": {"a": 8.036, "b": 8.335, "c": 11.568}, "sites": [["Na", "4a", 0, 0, 0], ["Na", "4c", 0.25, 0.25, 0.25], ["La", "4b", 0, 0, 0.5], ["Sb", "4d", 0.25, 0.25, 0.75], ["S", "8h", 0, 0.0169, 0.7488], ["S", "8i", 0.2462, 0.25, 0.5096]], "relaxed_in": "r²SCAN", "starting_structure": "a calculated one from the Alexandria database"}, "ground_state": {"method": "r²SCAN", "program": "dft", "energy_above_hull_meV_per_atom": 35, "magnetic_order": "none"}, "notes_on_the_results": {"notes": ["By Löwdin's projections, Sb's valence shell holds 1.95 s and 2.21 p electrons, of which the p orbital along the axis of Vzz holds 0.74 electrons, and the two across it 0.73 each on average. These counts move charge from anions to cations, so they compare only between sites with like neighbours, and to about 0.03 electron. In our tests an imbalance of under 0.2 electron followed the gradient poorly. In a few test crystals an s electron was worth about −19 mm/s of shift, and a p electron +1."]}, "run_times": {"this_property": ["r²SCAN single point with electric field gradients (16 atoms, 5×5×5 k-mesh): 14 s on 4 vCPUs (Intel Xeon).", "r²SCAN single point (16 atoms, 5×5×5 k-mesh): 53 s on 4 vCPUs (Intel Xeon).", "Together these used 4.5 vCPU-minutes."]}}